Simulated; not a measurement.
{"formula": "AgI", "space_group": "P4/nmm", "property": "spin–orbit splittings at the band edges", "method": {"name": "r²SCAN with spin–orbit coupling", "program": "dft", "known_error": "In our tests on 11 semiconductors with no atom heavier than tellurium, r²SCAN's split-off energies were typically 5% under the measured ones (in Carrier and Wei, arXiv:cond-mat/0403409), while its gaps are usually too narrow, and its spin splittings have had only one test against measurement (Sakano et al., arXiv:1205.3005)."}, "notes": ["The bands, and so the gap, were made self-consistent with spin–orbit coupling, with no atom moved.", "The crystal has an inversion, which with time reversal keeps every level twofold, so no band's spins are split.", "The remaining notes are on the crystal's structure and ground state.", "r²SCAN+rVV10 puts Cu's and Ag's filled d levels too high, so such a compound's gap is typically 1 to 2 eV too narrow, and can close.", "With spin–orbit coupling a gap in r²SCAN+rVV10 is usually too narrow, so it needn't be nearer the real one than the gap without."], "caution": "Some of these results are doubtful; see the notes after them.", "structure": {"origin_choice": 2, "cell": {"a": 4.394, "c": 6.44}, "sites": [["Ag", "2a", 0.75, 0.25, 0], ["I", "2c", 0.25, 0.25, 0.2912]], "relaxed_in": "r²SCAN+rVV10", "starting_structure": "a calculated one from the Materials Project"}, "values": {"r²SCAN_gap_without_the_coupling_eV": 1.79, "r²SCAN_gap_with_the_coupling_eV": 1.52, "valence_top_at": "Γ", "conduction_bottom_at": "Γ", "valence_spin_splitting_meV": 0, "valence_spin_splitting_coefficient_α_eV_Å": 0, "conduction_spin_splitting_meV": 0, "conduction_spin_splitting_coefficient_α_eV_Å": 0}, "measured": ["Measured on AgI (P63mc): band gap 2.8 eV."], "ground_state": {"method": "r²SCAN+rVV10", "program": "dft", "energy_above_hull_meV_per_atom": 0, "magnetic_order": "none"}, "notes_on_the_results": {"notes": ["Without the coupling, the valence edge at Γ has three levels within 804 meV. With it, the second pair of levels there lies 350 meV lower than the first, and the third 1.27 eV lower. The closest fit to one threefold level has a split-off energy of 802 meV. That doesn't count as a value, since levels so far apart may be unrelated, and fit by chance.", "Without the coupling, the conduction edge isn't a threefold level that lies clear of the other bands, so it gets no split-off energy."]}, "run_times": {"this_property": ["r²SCAN single point, 2 runs (4 atoms): 5 s (72 k-points) and 6 s (294 k-points) on 4 vCPUs (AMD EPYC).", "r²SCAN single point with band energies, 2 runs (4 atoms, 72 k-points): 5 s (bands at 3 k-points) and 9 s (bands at 66 k-points) on 4 vCPUs (AMD EPYC).", "r²SCAN+SOC single point with band energies (4 atoms, 72 k-points, with a search for the band edges over many further k-points): 8 s on 16 vCPUs (AMD EPYC).", "Together these used 3.8 vCPU-minutes."]}}